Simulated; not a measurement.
{"material": "amorphous Si₆₄B₂₂Zr₁₄ oxide", "family": "silicate glasses and oxynitrides", "design": {"base": "Si", "second": "B", "second_percent": 22, "third": "Zr", "third_percent": 14, "fourth": null, "fourth_percent": 0, "nitrogen": 0}, "nominal_atomic_percent": {"B": 7.61, "O": 65.4, "Si": 22.15, "Zr": 4.84}, "method": "One cell of this glass, which learned potentials quenched from the melt and DFT then relaxed. One cell's values scatter about the glass's. Springs kept the hot anions from pairing. So fast a quench leaves more disorder than a real glass has, and the composition may really crystallise or unmix. VASP then calculated the cells in r²SCAN+rVV10 at one k-point, without spin. A cell counts as relaxed if no force is over 0.15 eV/Å. A learned potential proposes how the ions follow a strain or a field, and directions in which it slides are pinned. That can leave one cell's modulus a fifth too high. The moduli are Voigt's averages, an upper bound. Neighbours are counted within 1.32 times the cation's usual distance to its three nearest anions, and their means are over the cations. The mean bond length averages each kind of bond's median. The formation energy is from the elements' crystals and molecules, whose runs had their own cutoff and k-meshes, with no correction. The electrons' responses are plain r²SCAN's. The spectrum is of independent electrons on a finer mesh, with the empty bands raised by HSE06's shift. Tauc's line is fitted where α is 30,000 to 200,000 per cm, and no gap is given where it ends well below the cells' lowest transitions. The index is at 633 nm, from ε∞ in a finite field, with that spectrum's dispersion.", "check_against_measurements": {"summary": "Against measurements on dense films and bulk glasses of oxides and oxynitrides, this method's mean error, and its root-mean-square error in a change, were: density 1% low and 5% (45 cases); Young's modulus 18% low and 21% (29 cases); index 1% high and 3% (34 cases); dielectric constant κ 3% low and 37% (76 cases); Tauc gap 13% low and 23% (31 cases, and 1 with no value). Over amorphous materials of all sorts, they were 1% high and 2% for 50 bond lengths, and 1% high and 13% for 53 coordination numbers. No formation energy or thermal conductivity was compared.", "properties": {"density": {"bar": "met", "least_change_taken_as_resolved": "12%"}, "Young's modulus": {"bar": "missed, with an error in a change of 21% (23% among films), against a bar of 11% and 64% for predicting no change", "least_change_taken_as_resolved": "26%"}, "refractive index": {"bar": "missed, with an error in a change of 4.1% among films, against a bar of 3.5% and 19% for predicting no change", "least_change_taken_as_resolved": "7%"}, "dielectric constant κ": {"bar": "missed, with an error in a change of 37% (45% among films), against a bar of 15% and 90% for predicting no change", "least_change_taken_as_resolved": "45%"}, "Tauc gap": {"bar": "missed, with an error in a change of 23%, against a bar of 9% and 39% for predicting no change", "least_change_taken_as_resolved": "26%"}, "mean bond length": {"bar": "missed, with an error in a change of 2.7% among films, against a bar of 2% and 22% for predicting no change", "least_change_taken_as_resolved": "4%"}, "mean coordination number": {"bar": "missed, with an error in a change of 13% (15% among films), against a bar of 10% and 69% for predicting no change", "least_change_taken_as_resolved": "17%"}}}, "atoms_in_the_cell": {"B": 8, "O": 68, "Si": 23, "Zr": 5}, "density_g_per_cm3": 2.58, "youngs_modulus_gpa": 67.968, "mean_coordination": 3.944, "mean_bond_length_angstrom": 1.65, "formation_energy_ev_per_atom": -2.948, "static_dielectric_constant": 5.171, "refractive_index": 1.566, "tauc_gap_ev": 5.892, "bulk_modulus_gpa": 48.446, "shear_modulus_gpa": 26.84, "electronic_dielectric_constant": 2.415, "hse06_gap_between_levels_at_gamma_ev": 5.627, "failures": [], "structure_from_the_learned_potential": {"cubic_cell_side_angstrom": 11.341, "positions_angstrom": {"B": [[1.478, 9.435, 1.983], [8.036, 4.51, 5.604], [8.048, 2.389, 8.257], [6.226, 1.34, 2.856], [10.782, 5.329, 2.536], [1.22, 5.056, 4.291], [8.804, 0.246, 9.096], [9.686, 0.302, 0.084]], "O": [[0.362, 10.401, 8.602], [2.478, 2.067, 6.764], [6.09, 0.406, 1.841], [4.137, 8.203, 10.677], [0.662, 6.039, 5.07], [8.953, 3.182, 2.643], [5.274, 2.26, 3.128], [5.277, 5.409, 3.624], [1.402, 10.981, 11.005], [3.797, 3.135, 8.723], [1.137, 3.596, 8.482], [7.962, 10.857, 8.32], [10.081, 10.756, 1.055], [0.275, 8.872, 2.198], [9.605, 1.615, 0.323], [5.99, 0.263, 10.518], [7.948, 3.245, 5.092], [6.047, 9.384, 0.674], [1.988, 1.186, 9.137], [3.905, 10.953, 0.568], [2.827, 6.977, 3.342], [7.411, 1.233, 3.546], [7.245, 6.966, 2.864], [4.65, 0.562, 7.306], [5.384, 9.378, 8.668], [1.684, 10.765, 2.136], [11.078, 8.365, 6.864], [9.854, 1.517, 4.57], [9.147, 5.229, 5.713], [9.082, 8.537, 2.113], [4.3, 3.042, 11.271], [1.751, 5.868, 7.436], [8.348, 3.712, 7.964], [10.527, 5.435, 7.954], [9.953, 6.225, 3.234], [0.888, 0.228, 4.441], [2.554, 8.742, 1.479], [3.463, 5.335, 10.222], [5.839, 4.56, 9.531], [3.43, 0.482, 4.986], [0.888, 5.843, 9.913], [3.241, 7.351, 5.865], [7.54, 4.481, 0.192], [9.349, 11.062, 10.219], [8.15, 5.852, 9.283], [6.416, 6.853, 10.958], [1.717, 10.195, 6.458], [6.724, 2.08, 8.057], [6.83, 5.008, 6.088], [0.543, 4.755, 3.121], [1.764, 3.8, 0.033], [8.984, 7.906, 4.735], [2.379, 4.411, 4.621], [10.513, 10.887, 6.258], [8.999, 1.584, 8.769], [5.051, 8.052, 4.063], [10.513, 5.03, 1.259], [2.749, 9.441, 4.257], [3.314, 3.974, 2.135], [4.755, 7.185, 1.619], [2.407, 1.64, 1.231], [10.021, 10.411, 3.674], [3.453, 7.542, 8.36], [4.754, 2.771, 5.809], [2.916, 10.018, 9.138], [2.144, 6.279, 0.883], [9.932, 4.028, 10.086], [4.351, 5.321, 7.191]], "Si": [[2.176, 10.781, 5.014], [4.349, 4.01, 9.993], [2.297, 2.504, 8.291], [2.997, 7.249, 1.778], [8.793, 7.406, 3.224], [3.879, 1.424, 6.22], [5.688, 6.863, 3.167], [5.445, 7.972, 0.22], [1.989, 5.336, 10.949], [2.402, 0.092, 0.861], [10.626, 0.118, 4.737], [2.953, 3.081, 0.889], [5.522, 10.968, 0.58], [3.227, 6.469, 7.201], [8.577, 2.302, 3.919], [7.032, 5.461, 10.397], [9.29, 4.748, 8.849], [10.189, 9.712, 2.238], [0.739, 5.167, 8.444], [0.201, 9.891, 7.05], [3.452, 8.01, 4.457], [3.972, 8.809, 9.157], [1.641, 10.961, 9.409]], "Zr": [[9.308, 3.559, 0.675], [4.17, 3.797, 3.881], [10.35, 6.81, 5.732], [5.769, 3.924, 7.242], [6.058, 11.261, 8.577]]}}, "structure_relaxed_by_dft": {"cubic_cell_side_angstrom": 11.358, "positions_angstrom": {"B": [[1.525, 9.464, 2.009], [8.044, 4.531, 5.601], [8.023, 2.386, 8.279], [6.204, 1.359, 2.854], [10.817, 5.263, 2.446], [1.211, 5.087, 4.282], [8.794, 0.23, 9.115], [9.719, 0.252, 0.076]], "O": [[0.341, 10.515, 8.621], [2.474, 2.082, 6.767], [6.02, 0.407, 1.865], [4.129, 8.167, 10.715], [0.628, 6.083, 5.049], [8.987, 3.191, 2.6], [5.263, 2.288, 3.152], [5.275, 5.444, 3.665], [1.379, 11.088, 11.05], [3.82, 3.15, 8.732], [1.149, 3.595, 8.506], [7.945, 10.867, 8.329], [10.128, 10.722, 1.039], [0.318, 8.905, 2.234], [9.65, 1.572, 0.314], [6.032, 0.271, 10.543], [7.992, 3.277, 5.061], [6.03, 9.398, 0.683], [2.069, 1.188, 9.154], [3.898, 10.967, 0.498], [2.822, 6.982, 3.352], [7.415, 1.271, 3.508], [7.265, 7.01, 2.934], [4.613, 0.549, 7.325], [5.344, 9.406, 8.735], [1.743, 10.797, 2.155], [11.118, 8.422, 6.946], [9.852, 1.516, 4.546], [9.138, 5.276, 5.751], [9.136, 8.516, 2.12], [4.34, 3.08, 11.293], [1.72, 5.889, 7.45], [8.336, 3.708, 7.947], [10.539, 5.433, 7.959], [9.879, 6.101, 3.034], [0.875, 0.229, 4.441], [2.597, 8.76, 1.511], [3.445, 5.343, 10.216], [5.846, 4.599, 9.54], [3.417, 0.491, 4.98], [0.868, 5.834, 9.939], [3.228, 7.355, 5.876], [7.577, 4.485, 0.173], [9.349, 11.045, 10.228], [8.167, 5.855, 9.28], [6.438, 6.863, 10.991], [1.711, 10.254, 6.481], [6.692, 2.091, 8.099], [6.811, 4.996, 6.074], [0.559, 4.759, 3.109], [1.798, 3.794, 0.044], [9.167, 7.846, 4.714], [2.373, 4.448, 4.646], [10.517, 10.92, 6.258], [8.973, 1.578, 8.796], [5.037, 8.084, 4.08], [10.659, 4.906, 1.151], [2.719, 9.448, 4.281], [3.355, 4.054, 2.138], [4.776, 7.19, 1.642], [2.501, 1.664, 1.29], [10.029, 10.424, 3.668], [3.443, 7.551, 8.376], [4.756, 2.765, 5.827], [2.844, 9.98, 9.214], [2.156, 6.305, 0.874], [9.942, 3.985, 10.043], [4.33, 5.323, 7.201]], "Si": [[2.164, 10.803, 5.018], [4.361, 4.036, 10.005], [2.321, 2.512, 8.303], [3.013, 7.254, 1.787], [8.863, 7.351, 3.208], [3.87, 1.422, 6.225], [5.705, 6.893, 3.204], [5.45, 7.974, 0.232], [1.98, 5.339, 10.975], [2.423, 0.128, 0.871], [10.627, 0.121, 4.729], [3.003, 3.116, 0.914], [5.517, 10.987, 0.574], [3.208, 6.479, 7.217], [8.595, 2.325, 3.885], [7.05, 5.475, 10.407], [9.285, 4.736, 8.833], [10.226, 9.701, 2.245], [0.736, 5.162, 8.47], [0.199, 9.963, 7.085], [3.437, 8.018, 4.469], [3.937, 8.805, 9.21], [1.633, 11.01, 9.457]], "Zr": [[9.346, 3.517, 0.625], [4.166, 3.828, 3.906], [10.407, 6.812, 5.894], [5.759, 3.936, 7.258], [6.041, 11.272, 8.595]]}}, "run_times": ["melt and quench on the learned potential PET-MAD-S 1.6 (with VASP's single points, to correct its pressure), 6 runs (101 to 104 atoms): 13,576 to 14,102 s each on 4 vCPUs (AMD EPYC).", "r²SCAN+rVV10 relaxation in VASP, 6 runs (101 to 104 atoms): 269 to 1,560 s each on 16 vCPUs (AMD EPYC, Intel Xeon).", "r²SCAN response to a field in VASP, 4 runs (101 to 104 atoms): 1,047 to 2,501 s each on 16 vCPUs (AMD EPYC, Intel Xeon).", "r²SCAN+rVV10 force constants in VASP, 4 runs (101 to 104 atoms): 451 to 738 s each on 16 vCPUs (AMD EPYC).", "r²SCAN+rVV10 elastic constants in VASP, 6 runs (101 to 104 atoms): 928 to 1,678 s each on 16 vCPUs (AMD EPYC).", "HSE06 levels in VASP, 4 runs (101 to 104 atoms): 135 to 225 s each on 16 vCPUs (AMD EPYC, Intel Xeon).", "r²SCAN optical spectrum in VASP, 4 runs (101 to 104 atoms): 494 to 738 s each on 16 vCPUs (AMD EPYC, Intel Xeon).", "r²SCAN response to a field in VASP (again, by damped steps, as the Born charges had missed their sum rule), 2 runs (104 atoms): 2,447 to 2,686 s each on 16 vCPUs (AMD EPYC)."]}